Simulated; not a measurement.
{"formula": "La8In2Al", "space_group": "C2/m", "property": "orbital make-up of the electronic states", "method": {"name": "r²SCAN, with Löwdin's projections of the states", "program": "our DFT code", "known_error": "In our tests on 61 crystals, our DFT code and VASP agreed within 0.05 eV on a centre and 1 point on a share nine times in ten, but another choice of orbitals often changes a share by 10 to 60% of itself, and typically moves a centre by 0.1 eV, or by 0.3 for an early metal's d and 0.7 for a metal's p."}, "notes": ["Our DFT code projects the states on free atoms' orbitals, made orthogonal by Löwdin's method, and our own script averages over energy, so counts and shares are approximate.", "A shell's centre is the mean energy of the middle 80% of its filled states, over all its element's atoms, and its marks are the means around their 10% and 90% points. Its count includes its share of the bonds, so a formally empty shell has one too.", "Energies are from the Fermi level, and states are counted down to −12 eV, or −17 for La 5d, In 5s, In 5p and Al 3p. A shell may have gaps between its marks, so its centre is a mean and needn't be a level. Weight in a distant band can pull a mark far out, and the centre too.", "Densities of states are of both spins, and are converged to about 5%, except beside narrow peaks and in dips. Those at the Fermi level are averaged over about 0.1 eV, so beside a steep edge they take in its tail.", "The rest of the states lies in shells that aren't named, such as most elements' outer s, or in no orbital, as between the atoms. Most metals' empty p shells aren't projected on, so their neighbours' counts and shares take in part of that weight.", "The d shell of La is wide enough to take in part of the neighbours' states, so its weight in the filled states and at the Fermi level can be too high.", "The f shell of La is empty in the free atom, so its count is mixed in from other states, and its weight in the filled states and at the Fermi level depends much on the projection.", "These states are calculated without spin–orbit coupling, which would split In 5p."], "caution": "The crystal's structure or ground state is in some doubt; see the notes after the results.", "structure": {"cell": {"a": 19.19, "b": 5.446, "c": 7.495, "beta": 111.47}, "sites": [["La", "4i", 0.0918, 0, 0.4498], ["La", "4i", 0.1546, 0, 0.9401], ["La", "4i", 0.2975, 0, 0.7179], ["La", "4i", 0.4972, 0, 0.2422], ["In", "4i", 0.3238, 0, 0.2962], ["Al", "2a", 0, 0, 0]], "relaxed_in": "r²SCAN", "starting_structure": "a calculated one from the Alexandria database"}, "values": {"filled_shells": {"La 5d": {"electrons_per_atom": 2.2, "centre_eV": -1.16, "lower_mark_eV": -3.5, "upper_mark_eV": -0.2}, "La 4f": {"electrons_per_atom": 0.1, "centre_eV": -0.8, "lower_mark_eV": -2.3, "upper_mark_eV": -0.1}, "In 5s": {"electrons_per_atom": 1.1, "centre_eV": -5.38, "lower_mark_eV": -5.7, "upper_mark_eV": -4.8}, "In 5p": {"electrons_per_atom": 2.2, "centre_eV": -1.39, "lower_mark_eV": -2.2, "upper_mark_eV": -0.5}, "Al 3p": {"electrons_per_atom": 2.0, "centre_eV": -1.41, "lower_mark_eV": -2.2, "upper_mark_eV": -0.5}}, "states_at_the_fermi_level_per_eV_per_atom": 0.95, "mean_states_per_eV_per_atom_in_ranges_from_the_fermi_level": {"−1.5 to 0 eV": 1.12, "−0.3 to 0 eV": 1.0, "0 to 0.3 eV": 0.96, "0 to 1.5 eV": 1.57}, "shares_at_the_fermi_level_percent": {"La 5d": 77, "La 4f": 7, "In 5p": 5, "Al 3p": 3, "the rest": 8}, "states_at_the_fermi_level_per_eV_per_atom_of_its_element": {"La 5d": 1.0, "La 4f": 0.098, "In 5s": 0.023, "In 5p": 0.24, "Al 3p": 0.29}}, "ground_state": {"method": "r²SCAN", "program": "our DFT code", "energy_above_hull_meV_per_atom": 44, "magnetic_order": "ferromagnetic", "kind_of_order_is_decided_in_this_method": false}, "notes_on_the_results": {"notes": ["Within 1.5 eV of the Fermi level the density of states, per eV and atom and averaged over about 0.1 eV, is highest (3.08) at the upper end of that range. Within 1.5 eV of the Fermi level it is lowest (0.92) at +0.10 eV.", "The remaining notes are on the crystal's structure and ground state.", "The magnetic order is undecided, since the lowest states are too close to rank with confidence. DFT often gives a metal weak moments that the real one lacks, so this one's may not be real."]}, "run_times": {"this_property": ["Our DFT code, r²SCAN single point with density of states (11 atoms, 245 k-points, 1,690-point k-mesh for the density of states, spin-polarised): 13 min on 16 vCPUs (AMD EPYC)."]}}